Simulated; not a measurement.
{"formula": "Ba2SnO4", "space_group": "I4/mmm", "property": "point defect", "of": {"defect": "interstitial Ba"}, "method": {"name": "HSE06 supercell at one k-point, with the atoms held where r²SCAN left them after a search in PBEsol, and corrected for its size", "program": "VASP 6.6.1, with our DFT code for the band gap and the permittivities, and pydefect 0.10.1 for the correction", "known_error": "This sort of defect wasn't checked systematically, but donors' levels deeper than 0.1 eV were 0.3 eV from measured ones on average, and anion vacancies' 0.5 eV."}, "notes": ["Only a few of its possible places were calculated, so a lower one may have been missed. Only the nearest neighbours are listed, so longer bonds may be left out.", "The remaining notes are on the crystal's structure and ground state.", "The gap in r²SCAN is typically 20 to 30% too narrow, by our tests."], "caution": "Some of these results are doubtful; see the notes after them.", "values": {"host_band_gap_eV": 4.37, "stable_charges": [2, 1, 0], "further_charges_may_be_stable": true, "transition_levels": [{"charges": "+2/+1", "above_valence_band_eV": 4.3, "below_conduction_band_eV": 0.07, "kind": "shallow donor"}, {"charges": "+1/0", "above_valence_band_eV": 4.35, "below_conduction_band_eV": 0.02, "kind": "shallow donor"}]}, "structure": {"cell": {"a": 4.159, "c": 13.311}, "sites": [["Ba", "4e", 0, 0, 0.3538], ["Sn", "2a", 0, 0, 0], ["O", "4c", 0, 0.5, 0], ["O", "4e", 0, 0, 0.1552]], "relaxed_in": "r²SCAN", "starting_structure": "a measured one from the Crystallography Open Database"}, "ground_state": {"method": "r²SCAN", "program": "our DFT code", "energy_above_hull_meV_per_atom": 0, "magnetic_order": "none"}, "notes_on_the_results": {"notes": ["Charges from +2 to 0 were calculated, in a supercell of 63 atoms whose images lie 11.1 Å apart. There, at one k-point, VASP relaxed five defect structures with PBEsol, and then, with r²SCAN, the best at each charge that the defect held. A relaxation stops, often at its first step in the second functional, once it is predicted to gain under 4 meV more in the first or 8 meV in the second, and that gain is counted. One that runs out of steps may have up to 50 meV left. The size correction (after Kumagai and Oba) uses a static permittivity of 12.9 to 19.6 by axis.", "VASP then ran HSE06 on two of the defect's structures and on the perfect cell, with the atoms held. Those are the states that were stable in r²SCAN or might become so, and the hybrid hasn't tested any other charge. The valence-band top is the perfect cell's highest level, moved by r²SCAN's step from its k-point to the true top, and the gap of 4.4 eV is HSE06's by our DFT code. These values leave out spin–orbit coupling, which hardly changes the ground state's gap.", "As the Fermi level rises through the gap, the defect's charge goes from +2 to +1, then 0. (+2/+1) is shallow: no deeper state of its electron was found, and a hydrogen-like model with a calculated band mass of 0.39 free-electron masses binds it by roughly 0.073 eV. (+1/0) is shallow: no deeper state of its electron was found, and a hydrogen-like model with a calculated band mass of 0.39 free-electron masses binds it by roughly 0.018 eV. No negative state was found to be stable in the gap.", "Counting from the valence-band top, the study from r²SCAN's energies, in the same gap, has (+2/+1) shallow, about 0.073 eV from its own band's edge by a hydrogen-like model; (+1/0) shallow, about 0.018 eV from its own band's edge by a hydrogen-like model.", "At a charge of +2, it has 6 O at 2.56 to 2.88 Å and 4 Ba at 2.97 Å.", "In HSE06 some of the charge is in a band at a charge of +1, so that state is left out.", "No run was made at a negative charge, since the search stops where PBEsol shows no level of the defect's own for more electrons, so such a state isn't ruled out.", "These further numbers aren't settled. A state at a charge of +1 isn't counted, since some of the charge is in a band. If it is counted, then by HSE06's own states, at +2 and +1, (+2/+1) lies 0.06 eV inside the conduction band. The energy of so spread an electron depends on the cell. At its one k-point, the perfect crystal's lowest empty level lies 0.52 eV above the conduction-band bottom, and the electron gains up to 0.13 eV by exchange with itself.", "A shallow level's depth isn't the hybrid's own, since the model takes its mass and permittivity from the study in r²SCAN. HSE06 often makes so wide a gap too narrow, by a few tenths of an eV or, in the widest, by over 2 eV, so levels may lie further from one edge or both than is given, and one just inside the true gap may be missed."]}, "run_times": {"this_property": ["Our DFT code, r²SCAN single point (7 atoms, 72 k-points): 4 s on 4 vCPUs (Intel Xeon).", "Our DFT code, HSE06 single point with band energies (7 atoms, 75 k-points, bands at 4 k-points): 42 s on 16 vCPUs (Intel Xeon).", "Our DFT code, r²SCAN single point with band energies (7 atoms, 147 k-points, bands at 4 k-points): 4 s on 4 vCPUs (Intel Xeon).", "Our DFT code, r²SCAN DFPT Γ-point phonons, permittivity and Born charges with their ground state (7 atoms, 72 k-points, 72-point k-mesh for the field's response in a reduced basis): 4.4 min on 4 vCPUs (Intel Xeon).", "pydefect, finite-size charge corrections, 8 runs: 2 to 3 s each on 4 vCPUs, summing to 20 s.", "Its runs, timed or not, include those on the perfect crystal, and the semilocal search for the defect's structures."]}}